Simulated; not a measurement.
{"formula": "C4H4N6", "space_group": "Fdd2", "property": "refractive index and optical absorption", "method": {"name": "r²SCAN+rVV10 by independent particles, moved to HSE06's gap, without excitons, local fields, phonons or spin–orbit coupling", "program": "dft", "known_error": "In our tests on three crystals of molecules or rare-gas atoms the refractive index was 6 to 9% too high, partly because their relaxed cells are denser than the measured ones."}, "notes": ["Local fields, which are strong in a molecule or a molecular ion, would lower the index most along its bonds, and can halve the birefringence.", "The onsets rest on HSE06's gap, which is too narrow in such crystals, and leave out excitons, which lower a real edge and so take back much of that error, or reverse it. In our two tests, that gap lay 0.3 and 0.4 eV above the measured edge of absorption.", "Coordinates of k are in the reciprocal axes of the conventional cell.", "The remaining notes are on the crystal's structure and ground state.", "In a crystal of molecules, the gap in r²SCAN+rVV10 was typically 35 to 45% narrower than by G₀W₀ in our tests."], "structure": {"cell": {"a": 13.365, "b": 16.91, "c": 5.045}, "sites": [["C", "16b", 0.0142, 0.1631, 0], ["C", "16b", 0.043, 0.09, 0.9106], ["H", "16b", 0.032, 0.2208, 0.922], ["H", "16b", 0.0892, 0.0698, 0.7487], ["N", "16b", 0.0024, 0.4598, 0.5824], ["N", "16b", 0.0452, 0.3468, 0.7167], ["N", "16b", 0.0563, 0.4214, 0.7689]], "relaxed_in": "r²SCAN+rVV10", "starting_structure": "a measured one from the Crystallography Open Database"}, "values": {"refractive_index_at_long_wavelengths": 1.74, "electronic_permittivity": 3.01, "refractive_index_at_589_nm": 1.77, "refractive_index_at_589_nm_by_polarisation": {"along a": 1.63, "along b": 1.92, "along c": 1.74}, "birefringence_at_long_wavelengths": 0.267, "birefringence_at_589_nm": 0.282, "abbe_number": 33, "onset_of_direct_absorption_at_1_per_μm_eV": 5.63, "onset_above_band_gap_eV": 0.0, "onset_of_direct_absorption_at_10_per_μm_eV": 5.67, "direct_absorption_at_589_nm_per_μm": 0, "efficiency_of_an_ideal_solar_cell_0.5_μm_thick_by_direct_absorption_percent": 0.0}, "ground_state": {"method": "r²SCAN+rVV10", "program": "dft", "energy_above_hull_meV_per_atom": 451, "magnetic_order": "none"}, "notes_on_the_results": {"notes": ["Every transition is moved up by 0.94 eV, which makes the least direct gap 5.63 eV, as in HSE06. That is also its band gap.", "The transition across r²SCAN+rVV10's least direct gap, at a point near k = (0, 0, 0.42), is weak: its Kane energy 2|p|²/m is 0.74 eV, as a mean over polarisations (0.00 along a, 0.00 along b and 2.2 along c). The first transition at that point whose mean Kane energy is 1 eV or more lies 0.50 eV higher. But absorption is strong just above that gap, so the transition across the least direct gap doesn't describe the edge.", "Some polarisation reaches 1 per μm at 5.63 eV, and at 5.78 eV all of them do, a spread of 0.15 eV. By axis, it is first reached at 5.65 eV along a, 5.78 eV along b and 5.63 eV along c.", "Up to 13 eV, the mean ε₂, smoothed by 0.1 eV, has peaks of 5.5 at 6.2 eV, 3.3 at 8.1 eV, 1.7 at 9.6 eV and 1.9 at 11.7 eV.", "The remaining notes are on the crystal's structure and ground state.", "Another structure of this formula, a measured one (COD 4301453) in space group Pnma, made of separate C₄N₅ and NH₄ groups, lies 163 meV per atom below the crystal."]}, "run_times": {"this_property": ["HSE06 single point with band energies (28 atoms, 24 k-points, bands at 2 k-points): 22 s on 16 vCPUs (AMD EPYC).", "r²SCAN+rVV10 single point with independent-particle optics (28 atoms, 81 k-points, 119 bands, k·p interpolation between the k-points): 19 s on 16 vCPUs (AMD EPYC).", "r²SCAN+rVV10 single point with independent-particle optics (28 atoms, 81 k-points, 1 k-point for the optics, 47 empty bands): 20 s on 16 vCPUs (AMD EPYC).", "Together these used 16 vCPU-minutes."]}}